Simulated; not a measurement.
{"material": "amorphous Si₇₅H₁₆O₉ at 2.196 g/cm³", "family": "covalent amorphous films", "design": {"base": "Si", "second": "O", "second_percent": 9, "third": "H", "third_percent": 16, "fourth": null, "fourth_percent": 0, "packing": 96}, "nominal_atomic_percent": {"H": 16.0, "O": 9.0, "Si": 75.0}, "method": "One cell of this glass, which learned potentials quenched from the melt and DFT then relaxed. One cell's values scatter about the glass's. Springs hindered gas molecules from forming while it was hot, and O from bonding to C or H. The density is an input. So fast a quench leaves far more dangling bonds than a real film has, and the composition may really crystallise or unmix. VASP then calculated the cells in r²SCAN+rVV10 at one k-point, without spin. A cell counts as relaxed if no force is over 0.15 eV/Å. A learned potential proposes how the ions follow a strain or a field, and directions in which it slides are pinned. That can leave one cell's modulus a fifth too high. The moduli are Voigt's averages, an upper bound. Neighbours are counted within 0.4 Å of the sum of their covalent radii but not across four-membered rings, and their means are over the atoms other than hydrogen. The mean bond length averages each kind of bond's median, and leaves out bonds to hydrogen. The formation energy is from the elements' crystals and molecules, whose runs had their own cutoff and k-meshes, with no correction. The electrons' responses are plain r²SCAN's. The spectrum is of independent electrons on a finer mesh, with the empty bands raised by HSE06's shift. The index is at 633 nm, from ε∞ in a finite field, with that spectrum's dispersion. A defect's absorption can pull a cell's index below √ε∞.", "check_against_measurements": {"summary": "Against measurements on deposited films, at their measured densities, this method's mean error, and its root-mean-square error in a change, were: Young's modulus 15% high and 31% (9 cases, and 4 with no value); index 31% high and 76% (10 cases, and 7 with no value); dielectric constant κ 4% low and 23% (13 cases, and 1 with no value). Over amorphous materials of all sorts, they were 1% high and 2% for 50 bond lengths, and 1% high and 13% for 53 coordination numbers. The index did no better than predicting no change. No formation energy or thermal conductivity was compared.", "properties": {"Young's modulus": {"bar": "missed, with an error in a change of 31%, against a bar of 22% and 143% for predicting no change", "least_change_taken_as_resolved": "37%"}, "dielectric constant κ": {"bar": "missed, with an error in a change of 23%, against a bar of 15% and 40% for predicting no change", "least_change_taken_as_resolved": "27%"}, "mean bond length": {"bar": "missed, with an error in a change of 2.7% among films, against a bar of 2% and 22% for predicting no change", "least_change_taken_as_resolved": "4%"}, "mean coordination number": {"bar": "missed, with an error in a change of 13% (15% among films), against a bar of 10% and 69% for predicting no change", "least_change_taken_as_resolved": "17%"}}, "failed": {"refractive index": "an error in a change of 76%, against a bar of 3.5% and 18% for predicting no change"}}, "atoms_in_the_cell": {"H": 18, "O": 10, "Si": 84}, "density_g_per_cm3": 2.196, "youngs_modulus_gpa": 99.692, "mean_coordination": 3.809, "mean_bond_length_angstrom": 2.268, "formation_energy_ev_per_atom": -0.173, "pressure_gpa": 1.162, "static_dielectric_constant": 12.137, "refractive_index": 3.574, "bulk_modulus_gpa": 66.638, "shear_modulus_gpa": 39.855, "electronic_dielectric_constant": 10.589, "hse06_gap_between_levels_at_gamma_ev": 0.782, "failures": [], "structure_from_the_learned_potential": {"cubic_cell_side_angstrom": 12.426, "positions_angstrom": {"H": [[0.872, 1.678, 1.458], [10.512, 11.554, 2.098], [10.892, 5.898, 2.282], [8.033, 2.476, 0.379], [11.161, 9.167, 1.919], [6.124, 2.37, 1.986], [9.058, 4.734, 3.672], [12.28, 7.499, 0.597], [7.718, 3.139, 2.646], [12.203, 5.25, 11.162], [9.168, 9.714, 6.411], [1.849, 6.279, 11.646], [11.615, 5.518, 8.832], [0.834, 9.799, 12.365], [1.916, 0.364, 3.695], [11.182, 0.151, 12.253], [1.193, 8.578, 10.047], [7.845, 9.159, 9.879]], "O": [[4.626, 0.399, 1.78], [0.587, 11.322, 1.963], [10.649, 2.806, 2.129], [11.859, 0.822, 3.383], [2.704, 11.326, 0.51], [9.915, 2.195, 4.556], [2.136, 9.1, 1.917], [9.755, 4.672, 0.478], [0.051, 3.974, 0.752], [10.77, 2.581, 11.802]], "Si": [[6.122, 5.485, 4.221], [1.537, 10.359, 1.097], [3.03, 11.265, 11.301], [7.77, 8.684, 2.024], [5.761, 7.769, 1.258], [7.132, 2.702, 11.644], [2.281, 4.847, 4.922], [5.515, 4.665, 7.485], [9.303, 1.012, 5.548], [5.351, 9.864, 0.256], [1.985, 7.949, 3.109], [6.787, 0.516, 10.768], [7.216, 8.117, 7.457], [2.712, 5.693, 10.58], [3.353, 3.644, 1.517], [11.085, 5.276, 5.549], [7.718, 3.908, 7.88], [8.009, 0.01, 8.807], [3.515, 3.511, 10.737], [1.862, 6.254, 6.75], [1.219, 12.232, 10.26], [4.351, 10.784, 4.334], [4.747, 6.985, 3.176], [7.804, 4.592, 2.887], [1.596, 2.128, 10.785], [8.332, 5.531, 0.776], [8.471, 4.031, 10.099], [6.103, 5.992, 12.142], [7.324, 11.146, 12.228], [1.405, 11.179, 8.132], [11.487, 6.108, 10.197], [9.206, 6.301, 10.448], [7.755, 1.697, 7.15], [9.457, 9.832, 4.945], [11.226, 2.303, 3.578], [6.986, 10.462, 7.672], [4.557, 1.934, 4.71], [2.818, 5.717, 2.786], [11.869, 10.653, 6.991], [6.26, 11.315, 5.624], [1.277, 2.828, 0.607], [7.46, 11.056, 2.149], [0.21, 3.518, 5.098], [0.248, 3.128, 9.092], [4.167, 9.253, 10.622], [11.467, 11.915, 10.958], [5.327, 6.92, 8.098], [2.169, 0.547, 6.922], [5.13, 3.863, 12.317], [5.072, 10.603, 8.929], [8.561, 9.521, 11.135], [3.831, 3.524, 8.496], [11.003, 0.403, 7.096], [3.528, 7.855, 6.884], [9.192, 7.267, 8.304], [4.603, 0.133, 10.075], [1.838, 4.83, 8.58], [3.109, 9.62, 8.315], [11.747, 11.698, 2.909], [0.328, 2.002, 6.984], [10.886, 9.708, 11.142], [8.813, 7.857, 3.915], [10.896, 3.533, 0.69], [8.984, 7.679, 0.167], [12.377, 8.08, 4.159], [8.201, 11.679, 4.341], [9.075, 5.462, 6.763], [12.262, 7.155, 6.288], [7.563, 6.784, 5.526], [11.127, 8.436, 0.629], [11.739, 10.231, 4.7], [10.485, 2.756, 10.155], [10.725, 6.556, 3.605], [12.167, 8.284, 9.856], [5.726, 0.983, 6.419], [4.063, 1.265, 8.064], [4.703, 6.936, 10.373], [4.788, 1.918, 2.424], [3.728, 8.54, 4.616], [10.215, 0.556, 9.297], [2.93, 0.224, 4.77], [11.178, 8.537, 7.809], [4.54, 4.164, 5.369], [5.112, 11.274, 2.142]]}}, "structure_relaxed_by_dft": {"cubic_cell_side_angstrom": 12.426, "positions_angstrom": {"H": [[1.011, 1.677, 1.504], [10.52, 11.573, 2.154], [10.875, 5.99, 2.251], [8.113, 2.415, 0.334], [11.437, 9.323, 2.024], [6.179, 2.227, 1.918], [9.034, 4.875, 3.347], [12.129, 7.47, 0.689], [7.706, 3.249, 2.386], [12.278, 5.16, 11.107], [9.197, 9.822, 6.44], [1.826, 6.168, 11.716], [11.727, 5.545, 8.788], [0.769, 9.794, 12.411], [1.896, 0.374, 3.696], [11.127, 0.161, 12.257], [1.172, 8.508, 10.052], [7.792, 9.026, 10.019]], "O": [[4.464, 0.44, 1.751], [0.608, 11.401, 1.977], [10.731, 2.807, 2.114], [11.867, 0.834, 3.449], [2.702, 11.265, 0.49], [9.89, 2.211, 4.522], [2.087, 9.129, 1.976], [9.952, 4.804, 0.554], [0.153, 3.959, 0.743], [10.789, 2.616, 11.808]], "Si": [[6.189, 5.466, 4.098], [1.495, 10.367, 1.122], [3.021, 11.235, 11.288], [7.536, 8.84, 2.288], [5.667, 7.8, 1.304], [7.164, 2.671, 11.637], [2.279, 4.853, 4.918], [5.509, 4.655, 7.418], [9.308, 1.022, 5.516], [5.367, 9.901, 0.259], [1.929, 7.96, 3.143], [6.777, 0.488, 10.759], [7.194, 8.06, 7.5], [2.669, 5.63, 10.609], [3.428, 3.701, 1.478], [11.055, 5.281, 5.519], [7.691, 3.827, 7.797], [8.011, 12.395, 8.794], [3.607, 3.475, 10.724], [1.828, 6.231, 6.761], [1.2, 12.217, 10.279], [4.326, 10.781, 4.323], [4.695, 6.979, 3.233], [7.8, 4.724, 2.512], [1.659, 2.096, 10.783], [8.523, 5.741, 0.348], [8.463, 3.848, 9.983], [6.114, 6.136, 12.109], [7.381, 11.142, 12.22], [1.365, 11.179, 8.157], [11.488, 6.013, 10.189], [9.201, 6.015, 10.452], [7.739, 1.631, 7.113], [9.485, 9.885, 4.964], [11.24, 2.326, 3.587], [7.016, 10.416, 7.643], [4.579, 1.932, 4.674], [2.787, 5.725, 2.781], [11.826, 10.607, 7.038], [6.259, 11.28, 5.599], [1.363, 2.815, 0.606], [7.389, 11.212, 2.165], [0.206, 3.535, 5.108], [0.268, 3.092, 9.088], [4.209, 9.247, 10.6], [11.45, 11.89, 10.982], [5.293, 6.883, 8.128], [2.15, 0.532, 6.914], [5.216, 3.952, 12.299], [5.097, 10.582, 8.887], [8.585, 9.401, 11.225], [3.851, 3.513, 8.471], [10.992, 0.375, 7.076], [3.504, 7.822, 6.911], [9.136, 7.157, 8.374], [4.592, 0.101, 10.058], [1.843, 4.791, 8.577], [3.108, 9.666, 8.281], [11.767, 11.72, 2.951], [0.308, 1.99, 6.976], [10.893, 9.685, 11.213], [8.769, 7.899, 4.015], [10.981, 3.574, 0.694], [8.87, 7.983, 0.63], [12.336, 8.073, 4.211], [8.209, 11.707, 4.324], [9.07, 5.404, 6.759], [12.22, 7.141, 6.334], [7.541, 6.724, 5.557], [11.106, 8.551, 0.798], [11.779, 10.235, 4.734], [10.514, 2.683, 10.158], [10.671, 6.593, 3.584], [12.136, 8.227, 9.931], [5.706, 0.945, 6.387], [4.055, 1.242, 8.044], [4.616, 6.929, 10.392], [4.809, 1.928, 2.393], [3.679, 8.545, 4.65], [10.226, 0.496, 9.286], [2.921, 0.244, 4.76], [11.114, 8.49, 7.884], [4.563, 4.179, 5.281], [5.04, 11.349, 2.123]]}}, "run_times": ["melt and quenches on learned NEPs in LAMMPS, and an anneal on PET-MAD-S 1.6, 6 runs (112 atoms): 8,024 to 8,156 s each on 4 vCPUs (AMD EPYC).", "r²SCAN+rVV10 relaxation in VASP, 6 runs (112 atoms): 428 to 1,404 s each on 16 vCPUs (AMD EPYC).", "r²SCAN response to a field in VASP, 3 runs (112 atoms): 1,863 to 3,261 s each on 16 vCPUs (AMD EPYC).", "r²SCAN+rVV10 force constants in VASP, 3 runs (112 atoms): 848 to 1,736 s each on 16 vCPUs (AMD EPYC, Intel Xeon).", "r²SCAN+rVV10 elastic constants in VASP, 6 runs (112 atoms): 836 to 2,418 s each on 16 vCPUs (AMD EPYC, Intel Xeon).", "HSE06 levels in VASP, 4 runs (112 atoms): 172 to 240 s each on 16 vCPUs (AMD EPYC, Intel Xeon).", "r²SCAN optical spectrum in VASP, 4 runs (112 atoms): 813 to 1,679 s each on 16 vCPUs (AMD EPYC).", "r²SCAN response to a field in VASP, with no result: 189 s on 16 vCPUs (AMD EPYC)."]}